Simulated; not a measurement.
{"formula": "Fe", "space_group": "Pm-3n", "property": "plasma frequency and Fermi velocity", "method": {"name": "r²SCAN", "program": "The DFT code and BoltzTraP2 26.3.1", "known_error": "In our tests on 28 metals, its plasma frequencies missed the measured ones by 13% in the median and were mostly too high, most of all in the magnets Fe and FeSn, at 1.7 and 2.6 times the measured."}, "notes": ["BoltzTraP2 interpolated the bands from 204 irreducible k-points. The sums over the Fermi surface are at 300 K, without spin–orbit coupling. The plasma frequency is Drude's, unscreened. All electrons are taken to have one mean free path λ, which isn't calculated. Correlations that make electrons heavier are left out.", "These are the figures of the magnetic order that is given, and can change much with that order.", "The remaining notes are on the crystal's structure and ground state.", "r²SCAN can give a metal moments that are too large, or that the real one lacks, and can choose the wrong order."], "caution": "The crystal's structure or ground state is in some doubt; see the notes after the results.", "values": {"plasma_frequency_eV": 5.57, "rms_fermi_velocity_1e5_m_per_s": 4.16, "resistivity_times_mean_free_path_1e-16_ohm_m2": 9.02, "spin_polarisation_of_current_percent": 56}, "measured": ["Measured on Fe (Im-3m): plasma energy 4.1 eV.", "Measured on Fe (Im-3m): plasma energy 4.09 eV (Drude fit by eye to infrared optical constants)."], "structure": {"cell": {"a": 4.58}, "sites": [["Fe", "2a", 0, 0, 0], ["Fe", "6c", 0.25, 0, 0.5]], "relaxed_in": "r²SCAN", "starting_structure": "a calculated one from the Alexandria database"}, "ground_state": {"method": "r²SCAN", "program": "dft", "energy_above_hull_meV_per_atom": 81, "magnetic_order": "ferromagnetic"}, "notes_on_the_results": {"notes": ["The mean plasma frequency is 4.92 eV for the majority spin and 2.62 eV for the minority spin, which add in squares. In these sums the two spins have 0.13 and 0.70 states per eV and atom, with root-mean-square velocities of 9.38 and 2.13 × 10⁵ m/s. With one relaxation time, the current's spin polarisation is 56%, in favour of the majority spin.", "The remaining notes are on the crystal's structure and ground state.", "Another structure of this formula, a measured one (COD 9006587) in space group Im-3m, lies 81 meV per atom below the crystal."]}, "run_times": {"this_property": ["r²SCAN single point with band energies (8 atoms, 11×11×11 k-mesh, bands at 40 k-points, spin-polarised): 21 s on 4 vCPUs (AMD EPYC).", "r²SCAN single point with band energies, 4 runs (8 atoms, 11×11×11 k-mesh, spin-polarised): from 10 s (bands at 91 k-points) to 18 s (bands at 320 k-points) on 16 vCPUs (AMD EPYC), summing to 60 s.", "BoltzTraP2, band interpolation and Boltzmann transport, 3 runs (8 atoms, 14 bands): from 27 s (40 irreducible k-points) to 36 s (204 irreducible k-points) on 4 vCPUs (AMD EPYC), summing to 92 s.", "Together these used 24 vCPU-minutes."]}}